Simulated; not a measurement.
{"formula": "Y4NiTe", "space_group": "Pnma", "property": "orbital make-up of the electronic states", "method": {"name": "r²SCAN, with Löwdin's projections of the states", "program": "our DFT code", "known_error": "In our tests on 61 crystals, our DFT code and VASP agreed within 0.05 eV on a centre and 1 point on a share nine times in ten, but another choice of orbitals often changes a share by 10 to 60% of itself, and typically moves a centre by 0.1 eV, or by 0.3 for an early metal's d and 0.7 for a metal's p."}, "notes": ["Our DFT code projects the states on free atoms' orbitals, made orthogonal by Löwdin's method, and our own script averages over energy, so counts and shares are approximate.", "A shell's centre is the mean energy of the middle 80% of its filled states, over all its element's atoms, and its marks are the means around their 10% and 90% points. Its count includes its share of the bonds, so a formally empty shell has one too.", "Energies are from the Fermi level, and states are counted down to −12 eV, or −17 for Y 4d, Te 5s and Te 5p. A shell may have gaps between its marks, so its centre is a mean and needn't be a level. Weight in a distant band can pull a mark far out, and the centre too.", "Densities of states are of both spins, and are converged to about 5%, except beside narrow peaks and in dips. Those at the Fermi level are averaged over about 0.1 eV, so beside a steep edge they take in its tail.", "The rest of the states lies in shells that aren't named, such as most elements' outer s, or in no orbital, as between the atoms. Most metals' empty p shells aren't projected on, so their neighbours' counts and shares take in part of that weight.", "The d shell of Y is wide enough to take in part of the neighbours' states, so its weight in the filled states and at the Fermi level can be too high.", "These states are calculated without spin–orbit coupling, which would split Te 5p.", "The remaining notes are on the crystal's structure and ground state.", "r²SCAN can give a metal moments that are too large, or that the real one lacks, and can choose the wrong order."], "structure": {"cell": {"a": 8.361, "b": 3.92, "c": 19.244}, "sites": [["Y", "4c", -0.0006, 0.25, 0.0685], ["Y", "4c", 0.363, 0.25, 0.9499], ["Y", "4c", 0.3459, 0.25, 0.1439], ["Y", "4c", 0.4742, 0.25, 0.7178], ["Ni", "4c", 0.2619, 0.25, 0.5505], ["Te", "4c", 0.2282, 0.25, 0.3128]], "relaxed_in": "r²SCAN", "starting_structure": "a calculated one from the Alexandria database"}, "values": {"filled_shells": {"Y 4d": {"electrons_per_atom": 2.2, "centre_eV": -1.56, "lower_mark_eV": -4.4, "upper_mark_eV": -0.2}, "Ni 3d": {"electrons_per_atom": 8.8, "centre_eV": -1.93, "lower_mark_eV": -2.3, "upper_mark_eV": -1.3}, "Te 5s": {"electrons_per_atom": 1.6, "centre_eV": -12.5, "lower_mark_eV": -12.8, "upper_mark_eV": -11.3}, "Te 5p": {"electrons_per_atom": 4.4, "centre_eV": -4.31, "lower_mark_eV": -5.3, "upper_mark_eV": -2.4}}, "states_at_the_fermi_level_per_eV_per_atom": 0.59, "mean_states_per_eV_per_atom_in_ranges_from_the_fermi_level": {"−1.5 to 0 eV": 0.81, "−0.3 to 0 eV": 0.83, "0 to 0.3 eV": 0.58, "0 to 1.5 eV": 0.94}, "shares_at_the_fermi_level_percent": {"Y 4d": 77, "Ni 3d": 7, "Te 5p": 1, "the rest": 14}, "states_at_the_fermi_level_per_eV_per_atom_of_its_element": {"Y 4d": 0.68, "Ni 3d": 0.27, "Te 5s": 0.009, "Te 5p": 0.041}}, "ground_state": {"method": "r²SCAN", "program": "our DFT code", "energy_above_hull_meV_per_atom": 36, "magnetic_order": "ferromagnetic"}, "notes_on_the_results": {"notes": ["Within 1.5 eV of the Fermi level the density of states, per eV and atom and averaged over about 0.1 eV, is highest (1.17) at +1.35 eV. Within 1.5 eV of the Fermi level it is lowest (0.52) at +0.10 eV."]}, "run_times": {"this_property": ["Our DFT code, r²SCAN single point with density of states (24 atoms, 135 k-points, 544-point k-mesh for the density of states, spin-polarised): 15 min on 16 vCPUs (Intel Xeon)."]}}